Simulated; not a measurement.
{"formula": "AgCuZrSe3", "space_group": "P2_1/m", "property": "spin–orbit splittings at the band edges", "method": {"name": "r²SCAN with spin–orbit coupling", "program": "dft", "known_error": "In our tests on 11 semiconductors with no atom heavier than tellurium, r²SCAN's split-off energies were typically 5% under the measured ones (in Carrier and Wei, arXiv:cond-mat/0403409), while its gaps are usually too narrow, and its spin splittings have had only one test against measurement (Sakano et al., arXiv:1205.3005)."}, "notes": ["The bands, and so the gap, were made self-consistent with spin–orbit coupling, with no atom moved.", "The crystal has an inversion, which with time reversal keeps every level twofold, so no band's spins are split.", "Coordinates of k are in the reciprocal axes of the conventional cell.", "The remaining notes are on the crystal's structure and ground state.", "r²SCAN puts Cu's and Ag's filled d levels too high, so such a compound's gap is typically 0.6 to 1.1 eV too narrow, and can close."], "structure": {"cell": {"a": 7.7, "b": 3.835, "c": 9.183, "beta": 104.47}, "sites": [["Ag", "2e", 0.1505, 0.25, 0.1634], ["Cu", "2e", 0.4191, 0.25, 0.9057], ["Zr", "2e", 0.8058, 0.25, 0.3268], ["Se", "2e", 0.4192, 0.25, 0.647], ["Se", "2e", 0.751, 0.25, 0.0264], ["Se", "2e", 0.9247, 0.25, 0.6427]], "relaxed_in": "r²SCAN", "starting_structure": "a calculated one from the Open Quantum Materials Database"}, "values": {"r²SCAN_gap_without_the_coupling_eV": 0.43, "r²SCAN_gap_with_the_coupling_eV": 0.43, "valence_top_at": "zone-boundary point k = (0.5, 0, −0.5)", "conduction_bottom_at": "zone-boundary point k = (0, 0, 0.5)", "valence_spin_splitting_meV": 0, "valence_spin_splitting_coefficient_α_eV_Å": 0, "conduction_spin_splitting_meV": 0, "conduction_spin_splitting_coefficient_α_eV_Å": 0}, "ground_state": {"method": "r²SCAN", "program": "dft", "energy_above_hull_meV_per_atom": 24, "magnetic_order": "none"}, "notes_on_the_results": {"notes": ["Without the coupling, neither edge is a threefold level that lies clear of the other bands, so no split-off energy is given."]}, "run_times": {"this_property": ["r²SCAN+SOC single point with band energies (12 atoms, 60 k-points, with a search for the band edges over many further k-points): 26 s on 16 vCPUs (AMD EPYC)."]}}